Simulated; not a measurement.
{"material": "amorphous SiO₂/largely crystalline HfO₂ with an oxide layer of 75% La and 25% Ac", "family": "dipole layers between amorphous silica and largely crystalline hafnia", "design": {"dopant": "Ac", "codopant": "La", "share": 75}, "added_cations_1e14_per_cm2": {"Ac": 1.81, "La": 5.44}, "method": "Learned potentials made this structure. NEP89 quenched the two films, and PET-MAD relaxed them, and then, with every mass set to 25 u, melted the middle of the stack at 5000 K, held it at 3200 K for 4.5 ps, cooled it to 1400 K in 9 ps and then to 100 K, and relaxed it. r²SCAN at 500 eV (PAW, Γ point, dipole correction) then relaxed it for up to 12 steps, towards 0.12 eV/Å. Atoms tagged 0 stayed where the potentials put them, and those tagged 2 moved as one body. The undoped stacks' and crystalline oxides' values were calculated beforehand in the DFT code, with the same PAW files. A threshold shift is the vacuum step of a blank, which is the same stack with a layer of HfO₂, less this stack's.", "check_against_measurements": "This method missed its check: for six elements, differences between mean shifts were 0.32 V off, where 0.25 was allowed and predicting no change gives 0.44. That supports a large change's direction, and not its size. The other quantities are unchecked. No measured shift was compared for Ac.", "limits": "There is no silicon channel, gate metal or fixed charge, and the layer was put at the interface by hand. The potentials have no explicit long-range electrostatics. PET-MAD's energies favour large dipoles more than r²SCAN's do, so it probably exaggerates differences between layers. The slab's free faces can set its gap. The melt's height is fixed by an assumed volume for each oxide, which the added thickness mostly repeats.", "note": "This is one small glass. Its step scatters from glass to glass by 0.6 to 1.2 V, depending on the layer, so only the mean of many is a prediction. A state's shares are as the DFT code divides it among the atoms, and another division would give other shares.", "zero_of_the_shifts": "The blank only adds HfO₂ to HfO₂, which should shift nothing, yet its vacuum step lies 0.26 ± 0.05 V from that of the stack with no layer, for an unknown cause. So the zero of these shifts is unsure by about that much, and those from the blank were mostly more negative than the measured ones.", "threshold_shift_of_all_cells_V": {"mean": -0.598, "standard_error": 0.068, "cells": 128, "mean_from_the_stack_with_no_layer": -0.333}, "r2SCAN": {"vacuum_step_hafnia_less_silica_eV": -1.25, "slab_gap_eV": 4.256, "highest_filled_state_shares": {"O": 0.92, "Si": 0.0, "Hf": 0.02, "La": 0.02, "Ac": 0.04}, "lowest_empty_state_shares": {"O": 0.39, "Si": 0.0, "Hf": 0.6, "La": 0.0, "Ac": 0.0}, "threshold_shift_V": -0.251, "largest_force_left_eV_per_angstrom": 0.049, "dopants": {"Ac": {"effective_coordination_number": 5.38, "oxygen_bond_angstrom": 2.515, "share_of_its_oxygens_on_Si": 0.5, "share_of_its_oxygens_on_Hf": 0.5}, "La": {"effective_coordination_number": 5.42, "oxygen_bond_angstrom": 2.446, "share_of_its_oxygens_on_Si": 0.33, "share_of_its_oxygens_on_Hf": 0.67}}, "Si_O_Si_bridges": 42, "oxygens_on_one_Si": 12, "O_O_bonds": 0}, "structure_from_the_learned_potentials": {"cell_angstrom": [10.5, 10.5, 30.0], "elements": "O Si O O O O Si O O O Si O O O Si O O Si O Si O Si O O O Si O Si Si O Si Si O O O O Si O O O O O Si O O O O O Si Si Si Si O O O O O O O O Si O O Si Si Si O O Si O Si O O Hf O Hf Hf Hf Hf O Hf O Hf Hf O O Hf O Hf O Hf O Hf O O Hf O O O Hf O Hf O O O O O O O O O O Hf O O O O O O O O O O O Hf Hf Hf O Hf O O Hf O O O O Hf O Hf O Hf O O O La La O O O La O La O O O O La O O Ac O La O Ac", "tags": "01010000100110100100010101110100001000111101111011010101101111101001001111221122122112121211222211111221222112212122211112221221111212111222212111111111111111111111", "positions_angstrom": [[2.121, 7.28, 5.405], [6.622, 8.693, 10.131], [10.264, 1.556, 8.14], [3.173, 2.519, 11.971], [2.691, 8.242, 7.894], [8.355, 8.876, 6.96], [4.831, 10.38, 6.289], [0.05, 10.174, 6.179], [5.908, 5.082, 15.345], [6.27, 8.581, 8.527], [0.687, 0.964, 6.916], [9.312, 9.032, 12.501], [1.361, 2.408, 10.118], [10.127, 7.461, 5.776], [1.225, 7.075, 11.54], [0.096, 8.623, 8.192], [5.405, 4.219, 6.555], [5.602, 4.667, 10.136], [1.073, 3.748, 7.745], [0.381, 2.865, 8.899], [3.674, 9.359, 5.71], [8.43, 3.585, 10.802], [3.021, 3.514, 5.882], [7.879, 7.749, 10.602], [0.8, 4.905, 5.421], [4.394, 1.997, 11.052], [5.495, 1.344, 12.018], [2.253, 9.744, 12.898], [0.868, 6.426, 5.989], [5.132, 3.124, 10.196], [1.425, 3.586, 6.17], [3.498, 0.993, 8.511], [4.831, 1.484, 5.815], [4.603, 10.494, 7.881], [6.994, 10.189, 10.631], [6.742, 6.724, 6.798], [9.913, 8.779, 6.73], [4.023, 2.496, 8.113], [3.684, 0.872, 10.099], [2.03, 5.75, 12.04], [7.568, 0.647, 13.213], [7.21, 4.588, 10.333], [6.857, 8.356, 7.042], [4.686, 5.309, 11.324], [4.105, 7.012, 13.086], [9.625, 3.619, 9.658], [7.549, 1.018, 16.617], [1.055, 6.288, 7.607], [3.624, 5.554, 12.53], [9.14, 0.873, 16.57], [1.317, 7.613, 8.497], [8.779, 7.624, 11.974], [0.813, 2.128, 5.766], [10.169, 6.692, 11.732], [2.126, 0.716, 7.659], [1.66, 8.314, 12.441], [1.598, 0.364, 11.875], [6.137, 9.443, 6.046], [7.891, 2.037, 10.912], [1.578, 7.343, 10.026], [4.879, 8.343, 12.576], [8.893, 3.995, 12.269], [6.096, 8.498, 13.614], [5.452, 5.758, 7.168], [7.04, 0.909, 11.703], [3.242, 7.932, 6.377], [4.287, 6.706, 6.561], [5.3, 8.265, 11.014], [4.372, 2.923, 6.57], [5.309, 5.519, 8.775], [1.659, 2.017, 11.676], [8.05, 6.667, 13.055], [4.344, 9.82, 20.964], [9.728, 0.67, 19.999], [2.613, 3.517, 22.574], [4.363, 4.931, 23.06], [6.213, 5.808, 20.071], [9.557, 7.945, 20.569], [4.363, 10.178, 23.073], [6.117, 6.043, 22.78], [6.289, 9.432, 20.411], [9.612, 3.514, 22.578], [0.863, 4.929, 23.06], [1.938, 6.489, 18.438], [2.217, 1.82, 17.04], [2.613, 0.791, 22.777], [9.576, 4.114, 20.179], [4.362, 8.805, 24.545], [2.498, 9.018, 20.388], [7.859, 3.556, 24.532], [4.873, 7.781, 17.422], [5.719, 9.198, 18.563], [9.614, 2.263, 24.162], [2.612, 8.765, 22.59], [4.36, 3.559, 24.531], [0.864, 10.177, 23.073], [2.397, 10.166, 18.806], [3.477, 4.535, 13.715], [0.733, 7.484, 17.242], [0.623, 2.995, 17.297], [9.442, 9.163, 19.046], [7.865, 4.929, 23.063], [0.863, 6.363, 24.591], [7.288, 7.58, 20.445], [4.364, 1.12, 24.59], [6.11, 3.519, 22.576], [6.111, 8.766, 22.59], [9.4, 6.225, 19.501], [7.714, 4.71, 20.964], [0.864, 1.119, 24.592], [0.866, 3.558, 24.53], [3.383, 6.419, 16.955], [2.613, 7.51, 24.169], [1.078, 4.245, 15.86], [7.869, 6.363, 24.593], [9.613, 0.786, 22.782], [6.115, 0.792, 22.779], [0.698, 10.083, 20.969], [3.487, 7.638, 19.156], [1.089, 7.534, 20.148], [6.615, 8.06, 16.123], [9.614, 6.041, 22.775], [9.611, 8.763, 22.588], [4.363, 6.364, 24.589], [6.346, 2.687, 20.544], [7.862, 10.177, 23.075], [6.114, 2.267, 24.16], [0.683, 2.358, 19.97], [2.361, 3.427, 20.384], [8.459, 2.28, 20.348], [8.152, 10.094, 21.002], [2.614, 2.268, 24.159], [0.865, 4.78, 20.976], [2.612, 6.043, 22.775], [2.024, 4.397, 18.553], [9.992, 1.03, 17.97], [6.903, 6.642, 14.7], [7.864, 1.118, 24.595], [9.615, 7.509, 24.169], [0.863, 8.804, 24.545], [6.115, 7.512, 24.171], [4.53, 5.101, 20.896], [7.858, 8.803, 24.546], [6.158, 6.379, 18.181], [1.577, 9.807, 16.682], [4.347, 0.93, 18.263], [4.13, 9.503, 16.407], [4.093, 2.469, 20.127], [3.874, 9.627, 12.859], [8.831, 7.392, 17.442], [6.316, 3.875, 18.99], [5.984, 10.363, 15.144], [9.749, 2.195, 15.765], [9.641, 10.023, 15.821], [6.238, 0.922, 19.754], [5.22, 2.302, 16.458], [9.891, 0.449, 13.51], [9.453, 3.851, 18.2], [1.651, 10.119, 14.328], [3.627, 4.126, 15.965], [8.505, 5.891, 15.672], [7.18, 3.618, 16.835], [0.648, 2.562, 12.786], [10.396, 4.731, 13.776]]}, "structure_after_r2SCAN": {"cell_angstrom": [10.5, 10.5, 30.0], "elements": "O Si O O O O Si O O O Si O O O Si O O Si O Si O Si O O O Si O Si Si O Si Si O O O O Si O O O O O Si O O O O O Si Si Si Si O O O O O O O O Si O O Si Si Si O O Si O Si O O Hf O Hf Hf Hf Hf O Hf O Hf Hf O O Hf O Hf O Hf O Hf O O Hf O O O Hf O Hf O O O O O O O O O O Hf O O O O O O O O O O O Hf Hf Hf O Hf O O Hf O O O O Hf O Hf O Hf O O O La La O O O La O La O O O O La O O Ac O La O Ac", "tags": "01010000100110100100010101110100001000111101111011010101101111101001001111221122122112121211222211111221222112212122211112221221111212111222212111111111111111111111", "positions_angstrom": [[2.121, 7.28, 5.405], [6.678, 8.716, 10.103], [10.264, 1.556, 8.14], [3.18, 2.477, 11.998], [2.691, 8.242, 7.894], [8.355, 8.876, 6.96], [4.831, 10.38, 6.289], [0.05, 10.174, 6.179], [6.05, 5.76, 15.402], [6.27, 8.581, 8.527], [0.687, 0.964, 6.916], [9.265, 8.996, 12.592], [1.404, 2.45, 10.086], [10.127, 7.461, 5.776], [1.244, 7.091, 11.55], [0.096, 8.623, 8.192], [5.405, 4.219, 6.555], [5.618, 4.712, 10.144], [1.073, 3.748, 7.745], [0.381, 2.865, 8.899], [3.674, 9.359, 5.71], [8.437, 3.634, 10.75], [3.021, 3.514, 5.882], [7.974, 7.81, 10.522], [0.8, 4.905, 5.421], [4.402, 2.016, 11.059], [5.546, 1.368, 11.99], [2.257, 9.803, 12.784], [0.868, 6.426, 5.989], [5.098, 3.184, 10.23], [1.425, 3.586, 6.17], [3.498, 0.993, 8.511], [4.831, 1.484, 5.815], [4.603, 10.494, 7.881], [7.037, 10.228, 10.559], [6.742, 6.724, 6.798], [9.913, 8.779, 6.73], [4.023, 2.496, 8.113], [3.712, 0.887, 10.094], [2.092, 5.808, 12.076], [7.697, 0.813, 13.06], [7.226, 4.642, 10.283], [6.857, 8.356, 7.042], [4.729, 5.443, 11.28], [4.135, 7.155, 13.054], [9.653, 3.667, 9.632], [7.68, 1.645, 16.351], [1.055, 6.288, 7.607], [3.715, 5.663, 12.518], [9.278, 1.627, 16.443], [1.317, 7.613, 8.497], [8.786, 7.621, 11.936], [0.813, 2.128, 5.766], [10.183, 6.703, 11.728], [2.126, 0.716, 7.659], [1.618, 8.368, 12.429], [1.543, 0.374, 11.742], [6.137, 9.443, 6.046], [7.868, 2.097, 10.714], [1.58, 7.346, 10.025], [4.898, 8.473, 12.505], [8.859, 3.973, 12.236], [6.096, 8.794, 13.524], [5.452, 5.758, 7.168], [7.086, 0.987, 11.571], [3.242, 7.932, 6.377], [4.287, 6.706, 6.561], [5.371, 8.281, 10.974], [4.372, 2.923, 6.57], [5.309, 5.519, 8.775], [1.666, 2.035, 11.639], [7.946, 6.694, 12.949], [4.643, 10.716, 20.876], [9.982, 1.522, 19.925], [2.928, 4.441, 22.49], [4.679, 5.855, 22.976], [6.52, 6.659, 20.015], [9.844, 8.799, 20.503], [4.678, 11.103, 22.99], [6.433, 6.967, 22.696], [6.586, 10.297, 20.322], [9.927, 4.438, 22.494], [1.178, 5.853, 22.976], [2.187, 7.301, 18.45], [2.363, 2.541, 16.959], [2.928, 1.715, 22.694], [9.855, 4.982, 20.114], [4.677, 9.729, 24.462], [2.792, 9.86, 20.327], [8.174, 4.48, 24.449], [5.119, 8.546, 17.393], [5.959, 9.993, 18.505], [9.929, 3.187, 24.078], [2.928, 9.689, 22.506], [4.675, 4.483, 24.447], [1.179, 11.101, 22.99], [2.654, 10.942, 18.724], [3.717, 4.603, 13.668], [0.999, 8.314, 17.275], [0.794, 3.736, 17.296], [9.723, 9.992, 18.98], [8.18, 5.853, 22.98], [1.178, 7.287, 24.507], [7.595, 8.45, 20.376], [4.679, 2.044, 24.506], [6.426, 4.443, 22.492], [6.426, 9.691, 22.506], [9.726, 7.081, 19.425], [8.056, 5.647, 20.917], [1.179, 2.043, 24.508], [1.181, 4.482, 24.447], [3.604, 7.229, 16.953], [2.929, 8.434, 24.086], [1.224, 4.95, 15.833], [8.184, 7.287, 24.51], [9.928, 1.71, 22.699], [6.43, 1.716, 22.696], [1.011, 11.005, 20.89], [3.763, 8.445, 19.139], [1.373, 8.4, 20.163], [6.83, 8.798, 16.005], [9.93, 6.965, 22.692], [9.927, 9.687, 22.505], [4.678, 7.288, 24.506], [6.608, 3.506, 20.5], [8.177, 11.101, 22.992], [6.429, 3.191, 24.077], [0.936, 3.217, 19.824], [2.637, 4.256, 20.301], [8.735, 3.147, 20.332], [8.445, 10.978, 20.929], [2.929, 3.192, 24.076], [1.188, 5.645, 20.881], [2.927, 6.968, 22.691], [2.306, 5.189, 18.478], [10.046, 1.88, 17.886], [7.082, 7.2, 14.682], [8.179, 2.042, 24.512], [9.93, 8.434, 24.086], [1.179, 9.729, 24.462], [6.43, 8.436, 24.087], [4.822, 6.0, 20.833], [8.174, 9.727, 24.463], [6.483, 7.221, 18.129], [1.842, 10.542, 16.597], [4.612, 1.701, 18.222], [4.344, 10.218, 16.325], [4.389, 3.32, 20.106], [3.856, 9.73, 12.63], [9.077, 8.152, 17.361], [6.643, 4.742, 19.007], [6.135, 10.837, 14.936], [9.833, 3.005, 15.699], [9.887, 10.759, 15.799], [6.56, 1.768, 19.642], [5.412, 3.199, 16.67], [9.963, 0.486, 13.394], [9.679, 4.704, 18.159], [1.744, 10.265, 14.221], [3.752, 4.866, 15.988], [8.687, 6.564, 15.682], [7.389, 4.346, 16.822], [0.648, 2.569, 12.739], [10.369, 4.779, 13.784]]}, "run_times": ["melt and quench of 2 cells with the learned potential PET-MAD, 64 runs (164 atoms): 1,995 to 6,386 s each on 4 vCPUs (AMD EPYC, Intel Xeon).", "r²SCAN relaxation, 128 runs (164 atoms): 280 to 3,078 s each on 16 vCPUs (AMD EPYC, Intel Xeon).", "HSE06 single point, 4 runs (164 atoms): 790 to 1,304 s each on 16 vCPUs (AMD EPYC, Intel Xeon)."]}